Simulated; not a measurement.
{"formula": "Nd2BiN", "space_group": "P4/nmm", "property": "band gap", "method": {"name": "HSE06, without phonons or spin–orbit coupling", "program": "our DFT code", "known_error": "In our tests HSE06 closed several narrow gaps, of up to 0.3 eV, and an optical one of 0.75 eV. A zero can also be false where the real crystal has a lower symmetry."}, "notes": ["The calculation keeps the crystal's symmetry, so it could miss a gap that needs orbitals or charges to order, or atoms to pair.", "The remaining notes are on the crystal's structure and ground state.", "Nd is calculated as trivalent, with its 4f electrons held in the core, so their moment and levels are left out. Its PAW file is pslibrary's, regenerated with an added f projector that was set by agreement with VASP.", "The ground state's values with spin–orbit coupling are our DFT code's without it, plus the changes that VASP finds in r²SCAN, since our DFT code can't add it with our PAW files that hold 4f electrons in the core."], "caution": "Some of these results are doubtful; see the notes after them.", "values": {"band_gap_eV": 0.0}, "structure": {"origin_choice": 2, "cell": {"a": 4.705, "c": 9.347}, "sites": [["Nd", "2a", 0.75, 0.25, 0], ["Nd", "2c", 0.25, 0.25, 0.3262], ["Bi", "2c", 0.25, 0.25, 0.6942], ["N", "2c", 0.25, 0.25, 0.0826]], "relaxed_in": "r²SCAN+rVV10", "starting_structure": "a calculated one from the Materials Project"}, "ground_state": {"method": "r²SCAN+rVV10", "program": "our DFT code", "energy_above_hull_meV_per_atom": 10, "band_gap_eV": 0.0, "band_gap_with_spin_orbit_eV": 0.0, "magnetic_order_without_4f_moments": "none"}, "notes_on_the_results": {"notes": ["The valence and conduction bands overlap, by at least 0.17 eV.", "With spin–orbit coupling a gap may open where bands touch or cross.", "The remaining notes are on the crystal's structure and ground state.", "The ground state's bands, in r²SCAN+rVV10, touch or overlap only slightly, and that functional can close a real gap."]}, "run_times": {"this_property": ["Our DFT code, HSE06 single point with band energies (8 atoms, 64 k-points, bands at 6 k-points): 1.9 min on 16 vCPUs (AMD EPYC)."]}}